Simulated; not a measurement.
{"formula": "Gd3Pt2Si4", "space_group": "C2/m", "property": "relaxed structure and formation energy", "method": {"name": "r²SCAN", "program": "dft", "known_error": "On alloys and other crystals with few anions or none in our tests, it missed measured formation enthalpies by 0.05 eV per atom and volumes by 1.5% on average. Its competing phases and elements may have used any of our builds. Put on one zero, their energies agreed within 0.13 meV per atom in nine of ten, but about one magnetic run in fifty ended in another state."}, "notes": ["A learned potential took the relaxation's first steps, and DFT finished it. No distortion of lower symmetry was looked for, except any that an order of spins or orbitals brings, so the crystal may be unstable against one.", "The values with spin–orbit coupling rest on a further run, with no atom moved and the spins started along c. All the others leave it out.", "The hull is built from a list of measured and predicted phases of these elements, in the same method. Most of those were relaxed by a learned potential and then loosely by DFT, which in a few left the potential's cell as it was.", "In our tests the cohesive energies of 22 transition metals missed by 0.4 eV per atom on average, and a compound carries its elements' errors in proportion.", "The states at the Fermi level are averaged over about 0.1 eV.", "A label such as Gd1 counts that element's sites, in the structure's order.", "The formation energy is relative to ferromagnetic hcp Gd, fcc Pt and diamond Si.", "Our list of phases has no other structure of this formula, so none was compared.", "r²SCAN can choose the wrong magnetic order in a metal."], "caution": "Some of these results are doubtful; see the notes after them.", "values": {"formation_energy_eV_per_atom": -1.104, "energy_above_hull_meV_per_atom": 7, "cohesive_energy_eV_per_atom": 5.78, "band_gap_eV": 0.0, "states_at_fermi_level_per_eV_per_atom": 0.42, "unenhanced_sommerfeld_coefficient_mJ_per_K2_per_mol_of_atoms": 0.98, "density_g_per_cm3": 8.93, "volume_Å3_per_atom": 20.13, "magnetic_order": "antiferromagnetic", "kind_of_order_is_decided_in_this_method": false, "net_moment_μB_per_formula_unit": 0.0, "formation_energy_with_spin_orbit_eV_per_atom": -1.101, "band_gap_with_spin_orbit_eV": 0.0, "states_at_fermi_level_with_spin_orbit_per_eV_per_atom": 0.42, "dimensions_of_bonding": 3, "is_polar": false, "nearest_neighbours_Å": {"Pt–Si": 2.36, "Si–Si": 2.36, "Gd–Si": 3.1}, "neighbours": {"Gd1": "8 Si (2 at 3.12, 2 at 3.15 and 4 at 3.17 Å) and 4 Pt at 3.14 Å", "Gd2": "8 Si at 3.10 to 3.21 Å and 4 Pt (2 at 3.12 and 2 at 3.18 Å)", "Pt": "3 Si (1 at 2.36 and 2 at 2.37 Å) and 6 Gd (2 at 3.12, 2 at 3.14 and 2 at 3.18 Å)", "Si1": "1 Si at 2.36 Å, 2 Pt at 2.37 Å and 6 Gd (3 at 3.12, 2 at 3.15 and 1 at 3.19 Å)", "Si2": "1 Pt at 2.36 Å, 2 Si at 2.41 Å and 6 Gd at 3.10 to 3.21 Å"}, "lowest_mixture_of_other_formulas": [{"formula": "Gd2PtSi3", "space_group": "P6/mmm", "share_of_atoms": 0.667, "formation_energy_eV_per_atom": -1.053, "structure_is_from": "our own calculations"}, {"formula": "GdPtSi", "space_group": "I4_1md", "share_of_atoms": 0.333, "formation_energy_eV_per_atom": -1.227, "structure_is_from": "the Materials Project"}], "energy_above_that_mixture_meV_per_atom": 7}, "structure": {"cell": {"a": 10.933, "b": 4.112, "c": 8.206, "beta": 100.75}, "sites": [["Gd", "2a", 0, 0, 0], ["Gd", "4i", 0.3341, 0, 0.3348], ["Pt", "4i", 0.3914, 0, 0.7217], ["Si", "4i", 0.0523, 0, 0.3868], ["Si", "4i", 0.2754, 0, 0.9369]], "relaxed_in": "r²SCAN", "before_relaxation": {"source": "a guess, made by putting other elements into another crystal's structure, and relaxing or resizing it with learned potentials", "space_group": "C2/m", "cell": {"a": 10.892, "b": 4.108, "c": 8.213, "beta": 101.34}, "sites": [["Gd", "2a", 0, 0, 0], ["Gd", "4i", 0.3339, 0, 0.3328], ["Pt", "4i", 0.3904, 0, 0.7223], ["Si", "4i", 0.0534, 0, 0.3883], ["Si", "4i", 0.2784, 0, 0.9406]]}}, "notes_on_the_results": {"notes": ["The relaxed crystal is itself among the listed phases, one built by analogy with a form of U₃Pt₂Si₄.", "The magnetic order is undecided, since the lowest states are too close to rank with confidence."]}, "run_times": {"relaxation_and_ground_state": ["The learned potential PET-OMat, first guess at the structure, which DFT may not use (9 atoms): 10 s on 4 vCPUs (AMD EPYC).", "r²SCAN single point (9 atoms, 60 k-points, spin-polarised): 16 s on 4 vCPUs (Intel Xeon).", "r²SCAN single point, 21 runs (spin-polarised): from 5 s (9 atoms, 200 k-points, light settings) to 62 s (18 atoms, 120 k-points, light settings) on 16 vCPUs, summing to 7.6 min.", "r²SCAN relaxation, 2 runs (spin-polarised): 9 s (9 atoms, 225 k-points, 5 steps) and 3.3 min (18 atoms, 240 k-points, 4 steps) on 16 vCPUs.", "r²SCAN single point with band energies (18 atoms, 240 k-points, bands at 193 k-points, spin-polarised): 53 s on 16 vCPUs (Intel Xeon).", "r²SCAN single point with density of states (18 atoms, 81 k-points, 648-point k-mesh for the density of states, spin-polarised): 34 s on 16 vCPUs (Intel Xeon).", "r²SCAN+SOC single point with density of states (18 atoms, 81 k-points, 648-point k-mesh for the density of states): 88 s on 16 vCPUs (AMD EPYC).", "Together these used 3.8 vCPU-hours."]}}